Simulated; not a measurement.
{"formula": "LaEu3V4O16", "space_group": "C222", "property": "magnetic ground state among collinear orders", "method": {"name": "r²SCAN", "program": "dft", "known_error": "On compounds whose moments are Eu's in our tests, it told rightly whether a magnet has a net moment or is an antiferromagnet in 40 of 65, gave a net moment to 25 of the 51 antiferromagnets, and gave moments to all 6 that have no magnetic order. Its competing phases and elements may have used any of our builds. Put on one zero, their energies agreed within 0.13 meV per atom in nine of ten, but about one magnetic run in fifty ended in another state."}, "notes": ["The moments are spins alone, and a site's is that within a sphere whose radius is about 0.4 of its atom's shortest bond.", "A label such as Eu1 counts that element's sites, in the structure's order.", "r²SCAN puts Eu's filled 4f levels too high, which narrows the gap of a compound of divalent Eu or closes it, and its volume can be 5% too small. It also binds trivalent Eu too weakly, by about 0.6 eV for each Eu atom beyond its usual error, in our test against measurement.", "Beside the open 4f shell of trivalent Ce, Eu or Yb, the gap in r²SCAN usually opens at the 4f levels, and was 4 to 8 times too narrow in our tests on five oxides."], "caution": "Some of these results are doubtful; see the notes after them.", "values": {"magnetic_order": "ferromagnetic", "kind_of_order_is_decided_in_this_method": false, "net_moment_μB_per_formula_unit": 18.0, "magnetisation_T": 0.61, "site_moments_μB": {"Eu1": 5.93, "Eu2": 5.94}, "list_of_orders": [{"order": "parallel spins", "energy_meV_per_magnetic_atom": 0}, {"order": "spins opposed in half of the Eu1–Eu2 pairs at 3.97 Å, none of the Eu2–Eu2 pairs at 6.03 Å and none at 6.15 Å", "energy_meV_per_magnetic_atom": 0.6}, {"order": "spins opposed in all of the Eu1–Eu2 pairs at 3.97 Å, none of the Eu2–Eu2 pairs at 6.03 Å and none at 6.15 Å", "energy_meV_per_magnetic_atom": 0.7}]}, "structure": {"cell": {"a": 6.409, "b": 10.3, "c": 10.356}, "sites": [["La", "2a", 0, 0, 0], ["Eu", "2c", 0.5, 0, 0.5], ["Eu", "4k", 0.25, 0.25, 0.2532], ["V", "2b", 0, 0.5, 0], ["V", "2d", 0, 0, 0.5], ["V", "4k", 0.25, 0.25, 0.7429], ["O", "8l", 0.0788, 0.1608, 0.8325], ["O", "8l", 0.078, 0.3412, 0.655], ["O", "8l", 0.1664, 0.408, 0.091], ["O", "8l", 0.1702, 0.0901, 0.4096]], "relaxed_in": "r²SCAN", "starting_structure": "a guess, made by putting other elements into another crystal's structure, and relaxing or resizing it with learned potentials"}, "ground_state": {"method": "r²SCAN", "program": "dft", "energy_above_hull_meV_per_atom": 4}, "notes_on_the_results": {"notes": ["By their coarse meshes of k-points, the list's energies can be several meV off.", "The lowest orders that were compared lie within 1 meV per magnetic atom of each other, so in this method the crystal would order only below about 10 K, if at all, unless other pairs of spins couple more strongly.", "Its Eu has a moment of about 6 μB, which marks it as trivalent, or nearly so. The real trivalent ion has no moment in its ground state, since its orbital moment, which is left out here, cancels its spin. r²SCAN also puts its one empty majority-spin 4f level at or just above the Fermi level, which closes any real gap or makes it far too narrow.", "The magnetic order is undecided, since the lowest states are too close to rank with confidence. One of them has opposed spins and no net moment, and the values are for another.", "This is the lowest state found from 11 collinear starts. The list's distances and energies, per Eu, are from rougher runs with fewer k-points, on the structure relaxed from parallel spins. With the full k-points, and relaxed only where that promised a gain, the best other state (spins opposed in none of the Eu1–Eu2 pairs at 3.97 Å, none of Eu2–Eu2 at 6.03 Å and all at 6.15 Å) lies 0.2 meV per Eu higher. In the rougher runs, an opposed order at +1.7 meV per Eu has a gap in r²SCAN that is 0.07 eV wider than parallel spins'. The list leaves out further states, from +0.7 up."]}}